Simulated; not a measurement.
{"formula": "Sc2PdAl", "space_group": "Fm-3m", "property": "plasma frequency and Fermi velocity", "method": {"name": "r²SCAN", "program": "The DFT code and BoltzTraP2 26.3.1", "known_error": "In our tests on 28 metals, its plasma frequencies missed the measured ones by 13% in the median and were mostly too high, most of all in the magnets Fe and FeSn, at 1.7 and 2.6 times the measured."}, "notes": ["BoltzTraP2 interpolated the bands from 220 irreducible k-points. The sums over the Fermi surface are at 300 K, without spin–orbit coupling. The plasma frequency is Drude's, unscreened. All electrons are taken to have one mean free path λ, which isn't calculated. Correlations that make electrons heavier are left out."], "caution": "The crystal's structure or ground state is in some doubt; see the notes after the results.", "values": {"plasma_frequency_eV": 5.02, "rms_fermi_velocity_1e5_m_per_s": 5.54, "resistivity_times_mean_free_path_1e-16_ohm_m2": 11.3}, "structure": {"cell": {"a": 6.705}, "sites": [["Sc", "8c", 0.25, 0.25, 0.25], ["Pd", "4a", 0, 0, 0], ["Al", "4b", 0.5, 0.5, 0.5]], "relaxed_in": "r²SCAN", "starting_structure": "a calculated one from the Alexandria database"}, "ground_state": {"method": "r²SCAN", "program": "dft", "energy_above_hull_meV_per_atom": 69, "magnetic_order": "none"}, "notes_on_the_results": {"notes": ["On their own k-mesh, these sums have 0.59 states per eV and atom at the Fermi level.", "The remaining notes are on the crystal's structure and ground state.", "Another structure of this formula, one from Alexandria in space group P4/mmm, lies 49 meV per atom below the crystal."]}, "run_times": {"this_property": ["r²SCAN single point with band energies, 5 runs (4 atoms, 9×9×9 k-mesh): from 7 s (bands at 45 k-points) to 11 s (bands at 320 k-points) on 4 vCPUs (Intel Xeon), summing to 45 s.", "BoltzTraP2, band interpolation and Boltzmann transport, 3 runs (4 atoms, 4 bands): from 6 s (45 irreducible k-points) to 10 s (220 irreducible k-points) on 4 vCPUs (AMD EPYC), summing to 24 s.", "Together these used 4.6 vCPU-minutes."]}}